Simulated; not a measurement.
{"formula": "Na2Eu2Ti3O10", "space_group": "I4/mmm", "property": "barrier to an atom's migration", "of": {"atom": "Na", "mechanism": "vacancy", "path": "the easiest"}, "method": {"name": "a search for hops in the learned potential PET-OMat, which gave no path to be calculated in r²SCAN", "program": "UPET 0.3.1 and ASE 3.30", "known_error": "For vacancies in eight pure metals in our tests, plain r²SCAN missed measured barriers by 0.12 eV on average."}, "notes": ["Within one search, any second potential only recalculates the energies, with no atom moved, and its figures aren't given here.", "The remaining notes are on the crystal's structure and ground state.", "r²SCAN can make the volume of a compound of divalent Eu 5% too small. It also binds trivalent Eu too weakly, by about 0.6 eV for each Eu atom beyond its usual error, in our test against measurement.", "r²SCAN can choose the wrong magnetic order in a metal."], "caution": "Some of these results are doubtful; see the notes after them.", "structure": {"cell": {"a": 3.82, "c": 28.251}, "sites": [["Na", "4e", 0, 0, 0.2885], ["Eu", "4e", 0, 0, 0.4248], ["Ti", "2a", 0, 0, 0], ["Ti", "4e", 0, 0, 0.1463], ["O", "4c", 0, 0.5, 0], ["O", "4e", 0, 0, 0.0674], ["O", "4e", 0, 0, 0.208], ["O", "8g", 0, 0.5, 0.1317]], "relaxed_in": "r²SCAN", "starting_structure": "a calculated one from the Materials Project"}, "values": {"barrier_eV": null}, "ground_state": {"method": "r²SCAN", "program": "dft", "energy_above_hull_meV_per_atom": 59, "magnetic_order": "ferromagnetic", "kind_of_order_is_decided_in_this_method": false}, "notes_on_the_results": {"notes": ["No barrier is given, since the perfect crystal is unstable in the learned potential PET-OMat: relaxed from small random shifts, its atoms end up to 0.5 Å from their sites, and its energy falls by 31 meV per atom, which is too far for the search to follow hops between those sites. That rests on structures that the potential relaxed and DFT didn't.", "The remaining notes are on the crystal's structure and ground state.", "Its Eu has a moment of about 6 μB, which marks it as trivalent, or nearly so. The real trivalent ion has no moment in its ground state, since its orbital moment, which is left out here, cancels its spin. r²SCAN also puts its one empty majority-spin 4f level at or just above the Fermi level, which closes any real gap or makes it far too narrow.", "The magnetic order is undecided, since the lowest states are too close to rank with confidence.", "r²SCAN puts europium's filled 4f states too high, which often closes a gap, and then makes its magnetic order unreliable. In that functional the crystal's electrons nearly fill whole bands, so the real one may well be a semiconductor."]}, "run_times": {"this_property": ["The learned potential PET-OMat, relaxations and nudged elastic bands for a vacancy's hops, unfinished (67 atoms): 49 s on 16 vCPUs (AMD EPYC)."]}}